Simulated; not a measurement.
{"formula": "Cs2CoNbS4", "space_group": "P-1", "property": "effective masses", "method": {"name": "r²SCAN+rVV10 without spin–orbit coupling or phonons, as the bare bands' conductivity masses, averaged over each edge's carriers at 300 K", "program": "The DFT code and BoltzTraP2 26.3.1", "known_error": "We have no test on magnets or on bands as narrow as its holes', whose masses depend strongly on the functional, and whose real carriers often hop as small polarons."}, "notes": ["A carrier's mass is the harmonic mean over directions.", "The distance to the next band is the least at one k-point, among the states within 0.1 eV of the edge.", "A density-of-states mass is that of one band with both spins which would hold as many carriers.", "The moments are held in their order, which a real crystal may have lost at 300 K. Another order, even of nearly the same energy, can halve or double a heavy mass.", "Values are capped at 50 mₑ. A heavier mass is only rough, and the interpolation's noise can make it far too light.", "Coordinates of k are in the reciprocal axes of the conventional cell.", "The remaining notes are on the crystal's structure and ground state.", "Without a U, the gap in r²SCAN+rVV10 of a compound with moments on an open d shell can be several times too narrow.", "r²SCAN+rVV10 can choose the wrong magnetic order, or give one to a crystal that really has none."], "caution": "Some of these results are doubtful; see the notes after them.", "structure": {"cell": {"a": 7.501, "b": 10.899, "c": 12.653, "alpha": 99.61, "beta": 94.67, "gamma": 107.91}, "sites": [["Cs", "2i", 0.0204, 0.2707, 0.1035], ["Cs", "2i", 0.1457, 0.8998, 0.6031], ["Cs", "2i", 0.3437, 0.5949, 0.3959], ["Cs", "2i", 0.4693, 0.2198, 0.897], ["Co", "2i", 0.1956, 0.4414, 0.7663], ["Co", "2i", 0.3205, 0.0639, 0.2663], ["Nb", "2i", 0.064, 0.8108, 0.2498], ["Nb", "2i", 0.4392, 0.688, 0.7496], ["S", "2i", 0.0342, 0.964, 0.1519], ["S", "2i", 0.0508, 0.6161, 0.1397], ["S", "2i", 0.1455, 0.5788, 0.6526], ["S", "2i", 0.1837, 0.2471, 0.6535], ["S", "2i", 0.3312, 0.2615, 0.3616], ["S", "2i", 0.3511, 0.9118, 0.36], ["S", "2i", 0.4516, 0.8882, 0.8473], ["S", "2i", 0.4869, 0.5482, 0.8593]], "relaxed_in": "r²SCAN+rVV10", "starting_structure": "a calculated one from the Alexandria database"}, "values": {"electron_mass_mₑ": 2.6, "electron_masses_by_direction_mₑ": {"along [110]": 1.2, "at 21° from [1−10]": 3.3, "at 2° from the normal to the ab plane": 22}, "electron_density_of_states_mass_mₑ": 2.9, "effective_density_of_conduction_states_at_300_K_per_cm3": 1.2e+20, "conduction_bottom_at": "near k = (−0.27, 0.24, 0.22)", "distance_to_the_next_conduction_band_of_its_spin_eV": 0.0, "distance_to_the_conduction_bottom_of_the_other_spin_eV": 0.45, "hole_mass_mₑ": 4.4, "hole_masses_by_direction_mₑ": {"along [110]": 1.6, "at 10° from the normal to the ab plane": 20, "at 23° from a": "over 50"}, "hole_density_of_states_mass_mₑ": 4.3, "effective_density_of_valence_states_at_300_K_per_cm3": 2.2e+20, "valence_top_at": "near k = (−0.27, 0.24, 0.22)", "distance_to_the_next_valence_band_of_its_spin_eV": 0.01, "distance_to_the_valence_top_of_the_other_spin_eV": 0.76}, "ground_state": {"method": "r²SCAN+rVV10", "program": "dft", "energy_above_hull_meV_per_atom": 0, "magnetic_order": "ferromagnetic", "kind_of_order_is_decided_in_this_method": false}, "notes_on_the_results": {"notes": ["Holes, whose edge lies at a point near k = (−0.27, 0.24, 0.22): 1.63 mₑ along [110], 20.4 at 10° from the normal to the ab plane and 50 at 23° from a, with a harmonic mean of 4.39. Their density-of-states mass, that of one band with both spins which would hold as many carriers as all their valleys do, is 4.31 mₑ. At the edge's own wavevector, the next band of its spin lies 0.07 eV lower. Among the states within 0.1 eV of the edge, that vertical distance falls to about 0.01 eV. The other spin's edge lies about 0.76 eV lower.", "The gap of these bands, 1.04 eV, is well under HSE06's, 2.46, but HSE06 can overstate the gaps of such compounds, so either may be the nearer.", "The remaining notes are on the crystal's structure and ground state.", "The crystal's relaxation began in space group Fddd with 16 atoms in the primitive cell, and didn't keep that symmetry.", "The magnetic order is undecided, since the lowest states are too close to rank with confidence."]}, "run_times": {"this_property": ["r²SCAN+rVV10 single point with band energies, 8 runs (32 atoms, 60 k-points, spin-polarised): from 2.6 min (bands at 2 k-points) to 9.9 min (bands at 160 k-points) on 16 vCPUs (Intel Xeon), summing to 57 min.", "BoltzTraP2, band interpolation and Boltzmann transport (32 atoms, 18 bands, 535 irreducible k-points): 6 s on 4 vCPUs (AMD EPYC).", "Together these used 15 vCPU-hours."]}}